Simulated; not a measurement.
{"step": "MoOCl4* → MoCl4* + O*", "face": "hexagonal MoSi₂(10-11)", "about": "Part of a network of reactions for the thermal atomic layer deposition of MoSi2 on itself. The slab was cut from the crystal at rev-vdW-DF2's lattice (a = 4.612, c = 6.600 Å), and is 6.8 Å thick, with its lowest 45% of atoms held and Si outermost. In rev-vdW-DF2 it had the lowest surface energy, by only 0.7%, of 24 endings of 6 low-index faces that aren't polar, each in its smallest cell, at chemical potentials midway between those of the film's equilibria with its two neighbouring solids. In rev-vdW-DF2's tests of this slab with Cl, CO and an adatom, a finer k-mesh than the energies' moved an energy of adsorption by up to 0.02 eV (1.5%), a wider cell (where the site was the same) by 0.02 eV (1.3%), and more held layers by 0.03 eV (2.0%), where the percentages are of those energies' mean size. The solid MoSi2 of a cycle's reactions is the usual form, against which this one's static energy is +0.028 eV an atom in rev-vdW-DF2. The film is taken to be this form of the crystal, though it may grow in another, or be amorphous.", "method": "Plane-wave PAW DFT in our DFT code. rev-vdW-DF2 made the structures and vibrations, from starts that learned potentials proposed, and r²SCAN+rVV10, optB88-vdW and RPBE are single points on those structures. optB88-vdW is close kin to rev-vdW-DF2, so their agreement shows little, and RPBE has no dispersion, so it binds large fragments too weakly. A star marks what is adsorbed. Each fragment is alone in its cell on a clean face, where a film that grows is crowded and rough. Energies are electronic, with no zero-point energy unless they say so. The slab is Mo18Si42, with its lowest 27 atoms held, in a cell of 1.07 nm² by 22.5 Å, with a dipole correction. Its k-mesh is 2×2 shifted for structures and 3×3 for energies, which are extrapolated from a Gaussian smearing of 0.2 eV. Each energy had a search for lower electronic states. rev-vdW-DF2's also tested for a magnet, and the other methods have spin only where it found one. Wavenumbers are with the slab held still, so by the reduced mass the stretch of a bond to one of its atoms is too low, by up to about half where that atom is much the lighter. Reactants and products are each at their lowest found, and apart, from runs that aren't among those timed here. For a metal complex that any cycle doses, a whole silane, H2, O2, O3 and N2O, that is only among the forms in which it lands from the gas. Free molecules and solids were relaxed in rev-vdW-DF2 too, in cells and meshes of their own, and each method has one cutoff for them and the slab. Atoms count as bonded within 1.22 times the sum of their covalent radii plus 0.1 Å, and hollows of different stacking aren't told apart.", "search": "The learned potential PET-MAD began 18 scans and 40 guesses with the bonds half made, and refined the lowest, which it also tried at 24 other places. Another learned potential climbed from 32 copies of the lowest tops. DFT tried 2 of the lowest paths, and a lower one may exist. Moves between sites and conformers are taken to be faster than the step. One calculator jumped between all these structures, which is the likely cause of any warning on its trajectory's energy.", "known_errors": ["Against 15 barriers of small molecules on Ru, Rh, Ir and NiAl, derived from measurements (three are those of functionals that match molecular beams, one of them RPBE), the mean absolute error was 0.41 eV (46% of the mean size) in rev-vdW-DF2, 0.50 (55%) in r²SCAN+rVV10, 0.35 (39%) in optB88-vdW and 0.16 (18%) in RPBE. On average rev-vdW-DF2 put the 7 from the gas 0.56 eV (77%) too low, the 5 splittings on the surface 0.29 eV (31%) too low and the 3 recombinations 0.28 eV (22%) too high. In rev-vdW-DF2, 29 differences between them of over 0.2 eV (0.87 on average) were 58% off, and 86% had the right sign. So rev-vdW-DF2 missed our pass mark (0.2 eV and 25%, with differences under 50% off and 85% right in sign). RPBE met it. Trends between faces are barely tested. No measured case had a halogen, a precursor or a large ligand, or was on Mo or a silicide.", "In all 26 whole reactions that were checked against tabulated enthalpies (of metal halides, carbonyls and RuO₄), all four methods put the way from the gaseous precursor to the film too far uphill, by a mean 1.6 to 1.9 eV a molecule (47% to 57% of the mean size). Their spread doesn't show this error, and how it's shared among the steps is unknown.", "A random 162 steps were searched again on PET-MAD alone, about three times as hard and from another seed. In rev-vdW-DF2 its top was over 0.1 eV lower (about 14% of a typical barrier) in 24, and that much higher in 11. Only 10 of the lower ones were converged saddles that lead to the products, and those were at most 0.5 eV lower.", "As a test of the program alone, VASP made r²SCAN+rVV10 single points on the same structures for 1099 steps of smaller fragments without spin. Its barriers differed from our DFT code's by a mean 0.004 eV (0.6% of their mean size), and by at most 0.03."], "outcome": "On the lowest proposed path DFT couldn't converge this step's saddle, so the barrier is only an estimate, which may be too high or too low. The top is no stationary point: DFT relaxed it with its reacting coordinates held where PET-MAD's path was highest, and with springs on any other bond within the adsorbate that was about to part. ", "reaction_energy_eV": {"rev-vdW-DF2": 0.04, "r²SCAN+rVV10": 0.14, "optB88-vdW": 0.08, "RPBE": -0.1, "range": "0.24 eV, of values near zero (0.10 eV without RPBE)", "signs": "differ, but only by RPBE's"}, "in_rev-vdW-DF2": {"apart": {"MoOCl4*": "Mo to 2 Mo and 2 Si; Cl to 1 Si (×3); O to 1 Mo and 1 Si", "MoCl4*": "Mo to 1 Mo and 3 Si; Cl to 1 Si; Cl to 1 Mo and 1 Si", "O*": "O to 2 Si"}, "at_the_top": {"bonds_to_the_slab_Å": {"Mo1–Si(s)": [2.49, 2.49, 2.56], "Mo1–Mo(s)": [3.04], "Cl2–Mo(s)": [2.6], "Cl4–Si(s)": [2.29], "Cl5–Si(s)": [2.19], "O6–Si(s)": [1.7, 1.8]}, "own_bonds_Å": {"Mo1–Cl2": 2.46, "Mo1–Cl3": 2.32, "Mo1–Cl4": 2.76, "Mo1–Cl5": 2.85}, "bader_charge_e": -2.77, "bader_charges_e": {"Mo1": 1.01, "Cl2": -0.51, "Cl3": -0.47, "Cl4": -0.61, "Cl5": -0.62, "O6": -1.56}, "work_function_eV": {"clean": 5.07, "with_it": 5.61}, "d_band_centre_of_the_bonded_atoms_when_clean_eV": -0.1, "largest_move_of_a_slab_atom_Å": 0.34, "wavenumbers_cm-1": "72i 63 78 96 101 110 130 135 164 176 203 214 234 263 281 362 422 572"}}, "notes": ["Past the top further bonds part, to give MoCl3* + Cl* + O*, so the path doesn't end at the equation's products, and any backward rate follows only from detailed balance."], "doubts": ["Some of these results are doubtful; see the notes after them."], "notes_on_the_results": {"doubts": ["MoCl4* moves an atom of the slab by 0.96 Å, so it doesn't simply lie on the face as that was cut.", "On PET-MAD the molecule broke as it landed in 21 of 112 tries, so it probably also has a faster way to split than this one."]}, "run_times": ["a search for a fragment's poses with the learned potential PET-MAD (66 atoms): 892 s on 16 vCPUs (Intel Xeon).", "a search for a step's saddles with the learned potential PET-MAD (66 atoms): 1,295 s on 16 vCPUs (AMD EPYC).", "rev-vdW-DF2 search for a saddle and its ends in our DFT code, with the learned potential PET-MAD choosing the steps (66 atoms): 788 s on 16 vCPUs (AMD EPYC).", "rev-vdW-DF2 relaxation of a slab in our DFT code (60 atoms): 35 s on 16 vCPUs (Intel Xeon).", "rev-vdW-DF2 single point on a slab in our DFT code, with a search for lower electronic states, 3 runs (60 to 66 atoms): 17 to 442 s each on 16 vCPUs (AMD EPYC, Intel Xeon).", "r²SCAN+rVV10 single point on a slab in our DFT code, with a search for lower electronic states, 2 runs (60 to 66 atoms): 61 to 151 s each on 16 vCPUs (AMD EPYC, Intel Xeon).", "optB88-vdW single point on a slab in our DFT code, with a search for lower electronic states, 2 runs (60 to 66 atoms): 29 to 101 s each on 16 vCPUs (AMD EPYC, Intel Xeon).", "RPBE single point on a slab in our DFT code, with a search for lower electronic states, 2 runs (60 to 66 atoms): 33 to 34 s each on 16 vCPUs (Intel Xeon).", "searches for saddles and their ends with a learned potential, and not DFT (66 atoms): 40 s on one shared H100.", "rev-vdW-DF2 force constants of an adsorbate by finite differences in our DFT code (66 atoms): 390 s on 16 vCPUs (Intel Xeon)."]}